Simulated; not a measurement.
{"formula": "MgPuBr6", "space_group": "P-31m", "property": "band gap", "method": {"name": "HSE06, without phonons or spin–orbit coupling", "program": "dft", "known_error": "We have no test on such magnets, and in our tests on four magnetic dioxides of actinides HSE06 missed the measured gap by 0.3 eV on average."}, "notes": ["Whether the gap is direct is judged in the zone of the magnetic cell, which is twice as large as the crystal's primitive cell and folds its bands.", "Spin–orbit coupling, which is left out, splits a partly filled f shell, and may change this gap markedly.", "The remaining notes are on the crystal's structure and ground state.", "A partly filled 5f shell has several states in r²SCAN, and a calculation can end in one that is up to 0.1 eV per atom above the lowest, with another gap and another ranking of the magnetic orders.", "r²SCAN puts the filled 5f levels of plutonium too high and the empty ones too low, so the real gap may be much wider than r²SCAN's, as it was by 1.5 to 2 eV in our tests of three dioxides.", "r²SCAN+rVV10 can choose the wrong magnetic order, or give one to a crystal that really has none."], "caution": "The crystal's structure or ground state is in some doubt; see the notes after the results.", "values": {"band_gap_eV": 1.99, "gap_type": "indirect", "least_direct_gap_eV": 2.04, "band_gap_with_spin_orbit_eV": null}, "structure": {"cell": {"a": 6.624, "c": 6.872}, "sites": [["Mg", "1a", 0, 0, 0], ["Pu", "1b", 0, 0, 0.5], ["Br", "6k", 0.3182, 0, 0.2397]], "relaxed_in": "r²SCAN+rVV10", "starting_structure": "a calculated one from the Alexandria database"}, "ground_state": {"method": "r²SCAN+rVV10", "program": "dft", "energy_above_hull_meV_per_atom": 48, "band_gap_eV": 0.92, "band_gap_with_spin_orbit_eV": 1.0, "magnetic_order": "antiferromagnetic", "kind_of_order_is_decided_in_this_method": false}, "notes_on_the_results": {"notes": ["HSE06 with spin–orbit coupling isn't set up here for magnets. The change that the coupling makes in r²SCAN+rVV10 would leave a gap of 2.07 eV, but what it does to this partly filled shell there needn't hold in HSE06.", "The remaining notes are on the crystal's structure and ground state.", "The crystal's relaxation began in space group C2/m with 8 atoms in the primitive cell, and ended within 0.03 Å of the higher symmetry of space group P-31m.", "The ground state's moments on plutonium are the spins alone, without the orbital moments that spin–orbit coupling brings. The real moments on plutonium, and their order, may be quite different, or they may vanish.", "The magnetic order is undecided, since the states that were compared may fill their orbitals differently."]}, "run_times": {"this_property": ["HSE06 single point with band energies, 2 runs (16 atoms, 18 k-points, bands at 7 k-points, spin-polarised): 11 to 13 min each on 32 vCPUs (Intel Xeon).", "PBEsol+U single point, 2 runs (16 atoms, 9 k-points, spin-polarised): 24 s to 4.2 min each on 4 vCPUs (Intel Xeon).", "PBEsol+U search for the lowest filling of the orbitals (16 atoms, 9 k-points, spin-polarised, light settings): 6.8 min on 4 vCPUs (Intel Xeon).", "Together these used 13 vCPU-hours."]}}